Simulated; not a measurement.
{"formula": "Ba4Te3S", "space_group": "Pmmm", "property": "band gap under pressure", "method": {"name": "r²SCAN+rVV10, from cells of slightly less and more volume with the shape and atoms relaxed, at 0 K", "program": "dft", "known_error": "In our tests of r²SCAN on nine mostly stiff crystals without moments, the gap's dE/d ln V was on average 1.0 eV from the measured one and its dE/dP 7 meV per GPa, though a soft crystal's error per GPa can be many times that."}, "notes": ["The slopes leave out spin–orbit coupling, which can change them.", "The remaining notes are on the crystal's structure and ground state.", "The gap in r²SCAN+rVV10 is typically 20 to 30% too narrow, by our tests.", "With spin–orbit coupling a gap in r²SCAN+rVV10 is usually too narrow, so it needn't be nearer the real one than the gap without."], "structure": {"cell": {"a": 4.831, "b": 6.895, "c": 9.742}, "sites": [["Ba", "1a", 0, 0, 0], ["Ba", "1c", 0, 0, 0.5], ["Ba", "2t", 0.5, 0.5, 0.2701], ["Te", "1e", 0, 0.5, 0], ["Te", "2s", 0.5, 0, 0.2527], ["S", "1g", 0, 0.5, 0.5]], "relaxed_in": "r²SCAN+rVV10", "starting_structure": "a calculated one from the Open Quantum Materials Database"}, "values": {"gap_slope_with_pressure_meV_per_GPa": -52.9, "gap_slope_with_log_volume_eV": 1.85, "least_direct_gap_slope_with_log_volume_eV": 1.85, "hydrostatic_bulk_modulus_GPa": 34.9}, "ground_state": {"method": "r²SCAN+rVV10", "program": "dft", "energy_above_hull_meV_per_atom": 41, "band_gap_eV": 1.85, "band_gap_with_spin_orbit_eV": 1.64, "magnetic_order": "none"}, "notes_on_the_results": {"notes": ["With 2% less and more volume (steps of 0.02 in ln V), and the shape and atoms relaxed, the pressure changes by +0.73 and −0.67 GPa, which is a bulk modulus of 34.9 GPa. Each 1% of volume changes a by 0.33%, b by 0.35% and c by 0.32%.", "The r²SCAN+rVV10 gap changes by −38 meV when squeezed and by +36 meV when stretched, so dE/d ln V is 1.85 eV and dE/dP is −52.9 meV per GPa.", "The least direct gap changes by −38 meV when squeezed and by +36 meV when stretched, so its dE/d ln V is 1.85 eV and its dE/dP is −53.0 meV per GPa.", "The remaining notes are on the crystal's structure and ground state.", "The crystal's relaxation began in space group Pmm2 with 8 atoms in the primitive cell, and ended within 0.03 Å of the higher symmetry of space group Pmmm.", "Another structure of this formula, one from Alexandria in space group P2/c, lies 9 meV per atom below the crystal."]}, "run_times": {"this_property": ["r²SCAN+rVV10 relaxation in a fixed cell, 6 runs (8 atoms, 120 k-points): from 7 s (1 step) to 16 s (3 steps) on 16 vCPUs, summing to 56 s.", "r²SCAN+rVV10 single point with band energies, 3 runs (8 atoms, 36 k-points, bands at 39 k-points): 20 to 21 s each on 4 vCPUs (Intel Xeon), summing to 62 s.", "Together these used 19 vCPU-minutes."]}}